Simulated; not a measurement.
{"series": "The Al adatom on NiAl (CsCl type)", "what_changes": "the face", "about": "These values are gathered from the members' own records, and the series may have further members that aren't given here. A pair of members is compared in the methods that have both. The methods disagree on it if two put it in opposite orders, each by more than any stated margin, and it's otherwise too close to tell if one is within that margin. Signs are counted likewise. A percentage is null where the mean size is within the margin. Agreement between methods doesn't show that they're right.", "quantities": [{"quantity": "its migration barrier in the easiest direction, in eV", "methods_and_checks": ["Plane-wave DFT, on the structures of each member's meta-GGA, which began from a learned potential's search. PBEsol and RPBE are single points. A migration barrier is the highest saddle of the lowest route found on which the defect advances without end, over the lowest form that has the same atoms, which needn't lie on that route. The faces are bare and relaxed, and are ideal cuts unless a note says otherwise. A plane's energy here is the mean of an ideal cut's two sides, so a single face of another plane can be lower. This method missed its lab check. The main method differed from 11 measured barriers of a metal's own adatom, on faces of Al, Cu, Ir, Rh and W, by 22% on average (9 too high), and gave no value for 1 more. Our limit for passing is 20%. Vacancies, formation energies and compounds' faces are unchecked."], "members": [{"member": "(100)"}, {"member": "(110)", "note": "Its cell has 80 sites.", "r²SCAN": 0.39, "PBEsol": 0.39, "RPBE": 0.29}, {"member": "(111)", "note": "Its cell has 99 sites. In r²SCAN the Ni adatom on (111) forms for under 0.15 eV, so in equilibrium this face wouldn't stay as it was cut.", "r²SCAN": 0.77, "PBEsol": 0.68, "RPBE": 0.62}, {"member": "(210)"}, {"member": "(211)", "note": "Its cell has 96 sites.", "r²SCAN": 0.91, "PBEsol": 0.94, "RPBE": 0.73}]}, {"quantity": "its activation energy in the easiest direction, with its effective formation from the bulk at the exact composition, in eV", "methods_and_checks": ["Plane-wave DFT, on the structures of each member's meta-GGA, which began from a learned potential's search. PBEsol and RPBE are single points. A migration barrier is the highest saddle of the lowest route found on which the defect advances without end, over the lowest form that has the same atoms, which needn't lie on that route. The faces are bare and relaxed, and are ideal cuts unless a note says otherwise. A plane's energy here is the mean of an ideal cut's two sides, so a single face of another plane can be lower. This method missed its lab check. The main method differed from 11 measured barriers of a metal's own adatom, on faces of Al, Cu, Ir, Rh and W, by 22% on average (9 too high), and gave no value for 1 more. Our limit for passing is 20%. Vacancies, formation energies and compounds' faces are unchecked."], "members": [{"member": "(100)"}, {"member": "(110)", "note": "Its cell has 80 sites.", "r²SCAN": 1.65, "PBEsol": 1.57, "RPBE": 1.45}, {"member": "(111)", "note": "Its cell has 99 sites. In r²SCAN the Ni adatom on (111) forms for under 0.15 eV, so in equilibrium this face wouldn't stay as it was cut.", "r²SCAN": 1.21, "PBEsol": 1.17, "RPBE": 1.06}, {"member": "(210)"}, {"member": "(211)", "note": "Its cell has 96 sites.", "r²SCAN": 1.17, "PBEsol": 1.16, "RPBE": 1.07}]}]}